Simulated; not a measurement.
{"formula": "Sc2In3PuTe6", "space_group": "C2/m", "property": "magnetic ground state among collinear orders", "method": {"name": "r²SCAN+rVV10", "program": "dft", "known_error": "On compounds of Ce, Yb and the actinides in our tests, it told rightly whether a magnet has a net moment or is an antiferromagnet in 29 of 41, and gave moments to 30 of 43 that have no magnetic order."}, "notes": ["The moments are spins alone, and a site's is that within a sphere whose radius is about 0.4 of its atom's shortest bond.", "The values with spin–orbit coupling rest on a further run, with no atom moved and the spins started along c. All the others leave it out. A small change in an actinide's spin doesn't show that the coupling matters little.", "A partly filled 5f shell has several states in r²SCAN, and a calculation can end in one that is up to 0.1 eV per atom above the lowest, with another gap and another ranking of the magnetic orders.", "The moments on plutonium are the spins alone, without the orbital moment, which opposes the spin and is usually as large or larger. The real moments on plutonium, and their order, may be quite different, or they may vanish. With five 5f electrons plutonium's real moment is about 1 μB at most, and with six it is zero, so a larger spin here doesn't mean a larger real moment."], "caution": "Some of these results are doubtful; see the notes after them.", "values": {"magnetic_order": "antiferromagnetic", "kind_of_order_is_decided_in_this_method": true, "net_moment_μB_per_formula_unit": 0.0, "site_moments_μB": {"Pu": [5.04, -5.04]}, "with_spin_orbit": {"sizes_of_spin_moments_μB": {"Pu": 4.85}}, "without_it_on_the_same_k_points": {"sizes_of_spin_moments_μB": {"Pu": 5.04}}}, "structure": {"cell": {"a": 7.481, "b": 12.866, "c": 8.244, "beta": 107.39}, "sites": [["Sc", "4g", 0, 0.1677, 0], ["In", "2c", 0, 0, 0.5], ["In", "4h", 0, 0.3385, 0.5], ["Pu", "2b", 0, 0.5, 0], ["Te", "4i", 0.2188, 0, 0.2121], ["Te", "8j", 0.2485, 0.325, 0.2185]], "relaxed_in": "r²SCAN+rVV10", "starting_structure": "a calculated one from the Alexandria database"}, "ground_state": {"method": "r²SCAN+rVV10", "program": "dft", "energy_above_hull_meV_per_atom": 40}, "notes_on_the_results": {"notes": ["By their coarse meshes of k-points, the list's energies can be several meV off.", "Spins are opposed in all of the Pu–Pu pairs at 7.44 Å and in none at 7.48 Å. With its spins parallel, the net moment is 5.11 μB per formula unit, which counts the spin outside the spheres too.", "This is the lowest state found from six collinear starts. The list's distances and energies, per Pu, are from rougher runs with fewer k-points, on the structure relaxed from parallel spins. With the two compared states relaxed and with the full k-points, this state lies 10.1 meV per Pu below parallel spins. The list leaves out further states, from −3.8 up.", "The ground state's band edges weren't searched for again with spin–orbit coupling, so its gap with that may be too wide.", "In r²SCAN+rVV10, a gap as narrow as this crystal's is often half the real one, or less."]}}